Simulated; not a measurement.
{"formula": "Ba3BiO3Cl3", "space_group": "Pnma", "property": "electric field gradients and quadrupole couplings", "method": {"name": "r²SCAN+rVV10", "program": "dft", "known_error": "In our tests on 74 crystals, 83 quadrupole couplings of various elements lay typically 10% from the measured ones, and within 25% four times in five, though small ones can be far off."}, "notes": ["The gradients are for atoms at rest. Vzz is the tensor's principal value of largest size. A coupling is the size of eQVzz/h, for the isotope's tabulated quadrupole moment Q (Stone, IAEA, INDC(NDS)-0833, 2021, and for Bi arXiv:2503.19488). A site's number counts its element's sites in the structure's order. The gradients are calculated with harder PAW data than usual, which can change the gradients at elements other than Bi by about a tenth.", "Spin–orbit coupling is left out, which can move the gradients at and beside Bi. In our tests it moved some heavy elements' by next to nothing, and Bi's in Bi₂Se₃ by over half.", "The remaining notes are on the crystal's structure and ground state.", "Without spin–orbit coupling, a wide gap in r²SCAN+rVV10 of an oxide of Bi is typically within about 10% of the measured edge of absorption.", "With spin–orbit coupling a gap in r²SCAN+rVV10 is usually too narrow, so it needn't be nearer the real one than the gap without."], "caution": "Some of these results are doubtful; see the notes after them.", "values": {"sites": {"Ba1": {"Vzz_1e21_V_per_m2": -25.0, "asymmetry": 0.26, "isotope": "137Ba", "quadrupole_coupling_size_MHz": 143, "highest_NQR_line_MHz": 72.3}, "Ba2": {"Vzz_1e21_V_per_m2": -13.8, "asymmetry": 0.91, "isotope": "137Ba", "quadrupole_coupling_size_MHz": 78.5, "highest_NQR_line_MHz": 44.3}, "Bi": {"Vzz_1e21_V_per_m2": -63.4, "asymmetry": 0.18, "Vzz_axis": "at 51° to its shortest bond (to O)", "isotope": "209Bi", "quadrupole_coupling_size_MHz": 647, "highest_NQR_line_MHz": 108}, "O1": {"Vzz_1e21_V_per_m2": 8.18, "asymmetry": 0.07, "isotope": "17O", "quadrupole_coupling_size_MHz": 5.06, "highest_NQR_line_MHz": 1.52}, "O2": {"Vzz_1e21_V_per_m2": 7.52, "asymmetry": 0.3, "isotope": "17O", "quadrupole_coupling_size_MHz": 4.65, "highest_NQR_line_MHz": 1.37}, "Cl1": {"Vzz_1e21_V_per_m2": -1.4, "asymmetry": 0.13, "isotope": "35Cl", "quadrupole_coupling_size_MHz": 2.77, "highest_NQR_line_MHz": 1.39}, "Cl2": {"Vzz_1e21_V_per_m2": -0.91, "asymmetry": 0.59, "isotope": "35Cl", "quadrupole_coupling_size_MHz": 1.79, "highest_NQR_line_MHz": 0.948}}}, "structure": {"cell": {"a": 7.008, "b": 12.008, "c": 11.963}, "sites": [["Ba", "4c", 0.1479, 0.25, 0.0244], ["Ba", "8d", 0.1714, 0.0685, 0.3884], ["Bi", "4c", 0.0962, 0.25, 0.6309], ["O", "4c", 0.2839, 0.25, 0.4985], ["O", "8d", 0.0712, 0.6277, 0.4444], ["Cl", "4c", 0.4143, 0.25, 0.234], ["Cl", "8d", 0.1135, 0.5061, 0.135]], "relaxed_in": "r²SCAN+rVV10", "starting_structure": "a measured one from the Crystallography Open Database"}, "ground_state": {"method": "r²SCAN+rVV10", "program": "dft", "energy_above_hull_meV_per_atom": 0, "magnetic_order": "none"}, "notes_on_the_results": {"notes": ["By Löwdin's projections, Bi's p orbital along the axis of Vzz holds 0.84 electrons, and the two across it 0.55 each on average. These counts move charge from anions to cations, so they compare only between sites with like neighbours, and to about 0.03 electron. In our tests such counts followed large changes of a gradient, but not always those of about 10%.", "Where the asymmetry is near 1, Vzz's sign and axis say little.", "The remaining notes are on the crystal's structure and ground state.", "The ground state's band edges weren't searched for again with spin–orbit coupling, so its gap with that may be too wide."]}, "run_times": {"this_property": ["r²SCAN+rVV10 single point with electric field gradients (40 atoms, 54 k-points, 800 eV cutoff): 80 s on 16 vCPUs (AMD EPYC).", "r²SCAN+rVV10 single point (40 atoms, 54 k-points): 48 s on 16 vCPUs (AMD EPYC).", "Together these used 34 vCPU-minutes."]}}